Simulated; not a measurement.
{"formula": "RbLi2P", "space_group": "Pmmn", "property": "relaxed structure and formation energy", "method": {"name": "r²SCAN", "program": "dft", "known_error": "On compounds other than oxides and halides in our tests, it missed measured formation enthalpies by 0.06 eV per atom and volumes by 1.6% on average. Its competing phases and elements may have used any of our builds. Put on one zero, their energies agreed within 0.13 meV per atom in nine of ten, but about one magnetic run in fifty ended in another state."}, "notes": ["A learned potential took the relaxation's first steps, and DFT finished it. No distortion of lower symmetry was looked for, except any that an order of spins or orbitals brings, so the crystal may be unstable against one.", "The hull is built from a list of measured and predicted phases of these elements, in the same method. Most of those were relaxed by a learned potential and then loosely by DFT, which in a few left the potential's cell as it was.", "The formation energy is relative to bcc Rb, bcc Li and black P (measured enthalpies usually start from red P or else from white P, which lies higher).", "Our list of phases has no other structure of this formula, so none was compared.", "The gap in r²SCAN is typically 20 to 30% too narrow, by our tests."], "values": {"formation_energy_eV_per_atom": -0.649, "energy_above_hull_meV_per_atom": 0, "cohesive_energy_eV_per_atom": 2.47, "band_gap_eV": 1.25, "gap_is_direct": true, "least_direct_gap_eV": 1.25, "density_g_per_cm3": 2.32, "volume_Å3_per_atom": 23.37, "magnetic_order": "none", "dimensions_of_bonding": 3, "is_polar": false, "nearest_neighbours_Å": {"Li–P": 2.53, "Rb–Li": 3.35}, "neighbours": {"Rb": "8 Li (2 at 3.35, 2 at 3.49 and 4 at 3.66 Å), 6 P (2 at 3.65, 2 at 3.80 and 2 at 4.05 Å) and 6 Rb (4 at 4.20 and 2 at 4.34 Å)", "Li": "3 P (1 at 2.53 and 2 at 2.54 Å), 3 Li (1 at 2.55 and 2 at 2.56 Å) and 4 Rb (1 at 3.35, 1 at 3.49 and 2 at 3.66 Å)", "P": "6 Li (2 at 2.53 and 4 at 2.54 Å) and 4 Rb (2 at 3.65 and 2 at 3.80 Å)"}, "lowest_mixture_of_other_formulas": [{"formula": "Li3P", "space_group": "P6_3/mmc", "share_of_atoms": 0.5, "formation_energy_eV_per_atom": -0.799, "structure_is_from": "the Materials Project"}, {"formula": "Rb2LiP", "space_group": "Cmcm", "share_of_atoms": 0.5, "formation_energy_eV_per_atom": -0.473, "structure_is_from": "Alexandria"}], "energy_above_that_mixture_meV_per_atom": -13}, "structure": {"origin_choice": 2, "cell": {"a": 4.341, "b": 6.784, "c": 6.348}, "sites": [["Rb", "2a", 0.25, 0.25, 0.0949], ["Li", "4e", 0.25, 0.0624, 0.5836], ["P", "2b", 0.25, 0.75, 0.3665]], "relaxed_in": "r²SCAN", "before_relaxation": {"source": "a calculated one, made by putting other elements into a structure from the Materials Project or the Crystallography Open Database and relaxing it with the learned potential PET-OMat", "space_group": "Pmmn", "origin_choice": 2, "cell": {"a": 4.349, "b": 6.759, "c": 6.407}, "sites": [["Rb", "2a", 0.25, 0.25, 0.0933], ["Li", "4e", 0.25, 0.0622, 0.5827], ["P", "2b", 0.25, 0.75, 0.3658]]}}, "notes_on_the_results": {"notes": ["Through its 3 P, Li shares edges with 3 Li, and corners with 9 Li (Li–P–Li 111 to 166°). That count leaves out Rb.", "The relaxed crystal is itself among the listed phases, one from Alexandria.", "No moments survive from a start with parallel spins.", "The band gap is direct, at Γ."]}, "run_times": {"relaxation_and_ground_state": ["r²SCAN single point, 2 runs (8 atoms): 7 s (192 k-points) and 9 s (48 k-points, spin-polarised) on 4 vCPUs (AMD EPYC).", "r²SCAN relaxation (8 atoms, 48 k-points, 5 steps): 6 s on 4 vCPUs (AMD EPYC).", "r²SCAN single point with band energies, 2 runs (8 atoms, 48 k-points): 4 s (bands at 4 k-points) and 8 s (bands at 87 k-points) on 4 vCPUs (AMD EPYC).", "Together these used 2.3 vCPU-minutes."]}}